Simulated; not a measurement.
{"material": "amorphous Y₀.₈Zr₀.₂O₁.₆ on GaN", "family": "amorphous insulators on GaN and silicon carbide", "design": {"channel": "GaN", "host": "Y", "guest": "Zr", "share": 0.2, "nitrogen": 0}, "what": "one periodic stack of amorphous Y₀.₈Zr₀.₂O₁.₆ and GaN(0001), with two interfaces", "formula": "Ga120Y32Zr8H18N120O73", "method": "Quenched from the melt with the learned potential PET-MAD, and partly relaxed in r²SCAN with the channel's inner planes held. The barriers use this stack's line-up, HSE06 edges for the channel, and dielectric-dependent PBE0 edges for the vibrating glass. The channel is two mirrored halves, whose backs are capped with hydrogen and face each other across a gap.", "check_against_measurements": {"summary": "Barriers for holes were compared with 18 photoemission values from three groups, mostly of simple oxides on GaN. A change of insulator within one group's values was 0.63 eV off, against 1.03 eV for predicting no change, but among the metal oxides alone it was hardly better than predicting no change. Barriers for electrons failed the same check (1.6 eV off, no better than no change), and oxynitrides, the interface's own dipole and the other properties are unchecked.", "properties": {"barrier for holes": {"bar": "missed, with an error in a change of 0.63 eV, where 0.5 was allowed and predicting no change gives 1.03", "least_change_taken_as_resolved": "0.65 eV"}}, "failed": {"barrier for electrons": "an error in a change of 1.63 eV, against a bar of 0.50 and 1.60 for predicting no change"}}, "known_limit": "Against 12 measured cases on GaN and SiC, ten of this method's conduction edges were within about 0.8 eV, as often high as low. MgO's was about 3 eV too low, and that of an oxide of Al and Ti 1.5 eV too high. So a change in the barrier for electrons between insulators was no better than predicting none.", "caveats": ["By our own rule, a cell is partly crystallised if its cations' strongest Bragg peak is over half a perfect crystal's. Glassy ones have 0.15 to 0.4 of it, and some lie between.", "The hybrid's gaps of these glasses can miss those of real films by about 2 eV either way. Silica's is 9.9 eV against a measured 8.9 (Afanas'ev and Stesmans, 2000), and MgO's barriers on GaN are 2.3 eV for holes and 0.1 for electrons, against a measured 1.2 and 2.8 (Supardan and colleagues, 2019)."], "quench_ps": 13.8, "partly_crystallised": false, "strongest_bragg_peak_of_the_cations": 0.32, "barriers_ev": {"electrons": 1.026, "holes": 1.427}, "r2scan_gap_at_one_k_point_ev": 2.388, "largest_force_left_ev_angstrom": 0.135, "structure_from_learned_potential": {"lattice_angstrom": [[9.567, 5.524, 0.0], [-9.567, 5.524, 0.0], [0.0, 0.0, 45.813]], "sites_fractional": [["Ga", 0.992, 0.4985, 0.6101], ["Ga", 0.1683, 0.8314, 0.6123], ["Ga", 0.0011, 0.0095, 0.6122], ["Ga", 0.1685, 0.3428, 0.6134], ["Ga", 0.3339, 0.6703, 0.6129], ["Ga", 0.3292, 0.1667, 0.6113], ["Ga", 0.5005, 0.5076, 0.6121], ["Ga", 0.6652, 0.8363, 0.6143], ["Ga", 0.5004, 0.0002, 0.6135], ["Ga", 0.6598, 0.3316, 0.6127], ["Ga", 0.8289, 0.6678, 0.6109], ["Ga", 0.8393, 0.1711, 0.6129], ["N", 0.164, 0.6651, 0.598], ["N", 0.3343, 0.0005, 0.5986], ["N", 0.1662, 0.174, 0.5982], ["N", 0.3341, 0.505, 0.5983], ["N", 0.5006, 0.8362, 0.5988], ["N", 0.4965, 0.3363, 0.5986], ["N", 0.6662, 0.6724, 0.598], ["N", 0.8309, 0.0007, 0.5989], ["N", 0.6677, 0.1675, 0.5995], ["N", 0.8248, 0.4998, 0.5976], ["N", 0.0006, 0.8373, 0.5998], ["N", 0.0006, 0.3358, 0.5976], ["Ga", 0.1669, 0.6666, 0.5557], ["Ga", 0.334, 1.0, 0.5559], ["Ga", 0.1666, 0.1681, 0.5558], ["Ga", 0.3332, 0.5004, 0.5559], ["Ga", 0.5004, 0.8337, 0.5562], ["Ga", 0.4999, 0.3341, 0.556], ["Ga", 0.6662, 0.6677, 0.5557], ["Ga", 0.8325, 0.9996, 0.5562], ["Ga", 0.6669, 0.1665, 0.5564], ["Ga", 0.8318, 0.4996, 0.5553], ["Ga", 0.0005, 0.8341, 0.5562], ["Ga", 0.0003, 0.3331, 0.5555], ["N", 0.0, 0.5, 0.5418], ["N", 0.1667, 0.8333, 0.5418], ["N", 0.0, 0.0, 0.5418], ["N", 0.1667, 0.3333, 0.5418], ["N", 0.3333, 0.6667, 0.5418], ["N", 0.3333, 0.1667, 0.5418], ["N", 0.5, 0.5, 0.5418], ["N", 0.6667, 0.8333, 0.5418], ["N", 0.5, 0.0, 0.5418], ["N", 0.6667, 0.3333, 0.5418], ["N", 0.8333, 0.6667, 0.5418], ["N", 0.8333, 0.1667, 0.5418], ["Ga", 0.0, 0.5, 0.4991], ["Ga", 0.1667, 0.8333, 0.4991], ["Ga", 0.0, 0.0, 0.4991], ["Ga", 0.1667, 0.3333, 0.4991], ["Ga", 0.3333, 0.6667, 0.4991], ["Ga", 0.3333, 0.1667, 0.4991], ["Ga", 0.5, 0.5, 0.4991], ["Ga", 0.6667, 0.8333, 0.4991], ["Ga", 0.5, 0.0, 0.4991], ["Ga", 0.6667, 0.3333, 0.4991], ["Ga", 0.8333, 0.6667, 0.4991], ["Ga", 0.8333, 0.1667, 0.4991], ["N", 0.1667, 0.6667, 0.4851], ["N", 0.3333, 1.0, 0.4851], ["N", 0.1667, 0.1667, 0.4851], ["N", 0.3333, 0.5, 0.4851], ["N", 0.5, 0.8333, 0.4851], ["N", 0.5, 0.3333, 0.4851], ["N", 0.6667, 0.6667, 0.4851], ["N", 0.8333, 1.0, 0.4851], ["N", 0.6667, 0.1667, 0.4851], ["N", 0.8333, 0.5, 0.4851], ["N", 0.0, 0.8333, 0.4851], ["N", 1.0, 0.3333, 0.4851], ["Ga", 0.1667, 0.6667, 0.4424], ["Ga", 0.3333, 1.0, 0.4424], ["Ga", 0.1667, 0.1667, 0.4424], ["Ga", 0.3333, 0.5, 0.4424], ["Ga", 0.5, 0.8333, 0.4424], ["Ga", 0.5, 0.3333, 0.4424], ["Ga", 0.6667, 0.6667, 0.4424], ["Ga", 0.8333, 1.0, 0.4424], ["Ga", 0.6667, 0.1667, 0.4424], ["Ga", 0.8333, 0.5, 0.4424], ["Ga", 0.0, 0.8333, 0.4424], ["Ga", 1.0, 0.3333, 0.4424], ["N", 0.0, 0.5, 0.4284], ["N", 0.1667, 0.8333, 0.4284], ["N", 0.0, 0.0, 0.4284], ["N", 0.1667, 0.3333, 0.4284], ["N", 0.3333, 0.6667, 0.4284], ["N", 0.3333, 0.1667, 0.4284], ["N", 0.5, 0.5, 0.4284], ["N", 0.6667, 0.8333, 0.4284], ["N", 0.5, 0.0, 0.4284], ["N", 0.6667, 0.3333, 0.4284], ["N", 0.8333, 0.6667, 0.4284], ["N", 0.8333, 0.1667, 0.4284], ["Ga", 0.0, 0.5, 0.3857], ["Ga", 0.1667, 0.8333, 0.3857], ["Ga", 0.0, 0.0, 0.3857], ["Ga", 0.1667, 0.3333, 0.3857], ["Ga", 0.3333, 0.6667, 0.3857], ["Ga", 0.3333, 0.1667, 0.3857], ["Ga", 0.5, 0.5, 0.3857], ["Ga", 0.6667, 0.8333, 0.3857], ["Ga", 0.5, 0.0, 0.3857], ["Ga", 0.6667, 0.3333, 0.3857], ["Ga", 0.8333, 0.6667, 0.3857], ["Ga", 0.8333, 0.1667, 0.3857], ["N", 0.1667, 0.6667, 0.3717], ["N", 0.3333, 1.0, 0.3717], ["N", 0.1667, 0.1667, 0.3717], ["N", 0.3333, 0.5, 0.3717], ["N", 0.5, 0.8333, 0.3717], ["N", 0.5, 0.3333, 0.3717], ["N", 0.6667, 0.6667, 0.3717], ["N", 0.8333, 1.0, 0.3717], ["N", 0.6667, 0.1667, 0.3717], ["N", 0.8333, 0.5, 0.3717], ["N", 0.0, 0.8333, 0.3717], ["N", 1.0, 0.3333, 0.3717], ["H", 0.3333, 1.0, 0.3494], ["H", 0.1667, 0.1667, 0.3494], ["H", 0.3333, 0.5, 0.3494], ["H", 0.5, 0.8333, 0.3494], ["H", 0.6667, 0.6667, 0.3494], ["H", 0.6667, 0.1667, 0.3494], ["H", 0.8333, 0.5, 0.3494], ["H", 0.0, 0.8333, 0.3494], ["H", 1.0, 0.3333, 0.3494], ["Ga", 0.0064, 0.5053, 0.9996], ["Ga", 0.1852, 0.837, 0.0007], ["Ga", 0.0021, 0.9997, 0.0011], ["Ga", 0.1671, 0.3296, 0.9995], ["Ga", 0.3328, 0.6612, 0.999], ["Ga", 0.3317, 0.1647, 0.0017], ["Ga", 0.506, 0.4994, 0.9989], ["Ga", 0.6654, 0.8331, 0.0005], ["Ga", 0.5056, 0.0083, 0.0011], ["Ga", 0.6738, 0.3374, 0.001], ["Ga", 0.848, 0.6763, 0.9995], ["Ga", 0.837, 0.1709, 0.0002], ["N", 0.1721, 0.6648, 0.0151], ["N", 0.3408, 0.0057, 0.0159], ["N", 0.1662, 0.1663, 0.0148], ["N", 0.337, 0.4966, 0.0132], ["N", 0.4979, 0.8334, 0.0132], ["N", 0.5026, 0.3329, 0.0137], ["N", 0.6731, 0.6685, 0.0126], ["N", 0.8341, 0.0011, 0.0138], ["N", 0.6741, 0.1719, 0.0148], ["N", 0.8393, 0.5055, 0.014], ["N", 0.0137, 0.839, 0.0138], ["N", 0.0039, 0.3358, 0.0133], ["Ga", 0.1674, 0.6661, 0.0569], ["Ga", 0.334, 0.0004, 0.0575], ["Ga", 0.1666, 0.1669, 0.0571], ["Ga", 0.3338, 0.4996, 0.0561], ["Ga", 0.499, 0.8329, 0.0563], ["Ga", 0.5004, 0.3334, 0.0565], ["Ga", 0.6676, 0.6665, 0.0561], ["Ga", 0.8334, 0.0004, 0.0566], ["Ga", 0.6678, 0.1674, 0.0571], ["Ga", 0.8346, 0.501, 0.0565], ["Ga", 0.0021, 0.834, 0.0565], ["Ga", 0.0008, 0.334, 0.0563], ["N", 0.0, 0.5, 0.0707], ["N", 0.1667, 0.8333, 0.0707], ["N", 0.0, 0.0, 0.0707], ["N", 0.1667, 0.3333, 0.0707], ["N", 0.3333, 0.6667, 0.0707], ["N", 0.3333, 0.1667, 0.0707], ["N", 0.5, 0.5, 0.0707], ["N", 0.6667, 0.8333, 0.0707], ["N", 0.5, 0.0, 0.0707], ["N", 0.6667, 0.3333, 0.0707], ["N", 0.8333, 0.6667, 0.0707], ["N", 0.8333, 0.1667, 0.0707], ["Ga", 0.0, 0.5, 0.1134], ["Ga", 0.1667, 0.8333, 0.1134], ["Ga", 0.0, 0.0, 0.1134], ["Ga", 0.1667, 0.3333, 0.1134], ["Ga", 0.3333, 0.6667, 0.1134], ["Ga", 0.3333, 0.1667, 0.1134], ["Ga", 0.5, 0.5, 0.1134], ["Ga", 0.6667, 0.8333, 0.1134], ["Ga", 0.5, 0.0, 0.1134], ["Ga", 0.6667, 0.3333, 0.1134], ["Ga", 0.8333, 0.6667, 0.1134], ["Ga", 0.8333, 0.1667, 0.1134], ["N", 0.1667, 0.6667, 0.1274], ["N", 0.3333, 1.0, 0.1274], ["N", 0.1667, 0.1667, 0.1274], ["N", 0.3333, 0.5, 0.1274], ["N", 0.5, 0.8333, 0.1274], ["N", 0.5, 0.3333, 0.1274], ["N", 0.6667, 0.6667, 0.1274], ["N", 0.8333, 1.0, 0.1274], ["N", 0.6667, 0.1667, 0.1274], ["N", 0.8333, 0.5, 0.1274], ["N", 0.0, 0.8333, 0.1274], ["N", 1.0, 0.3333, 0.1274], ["Ga", 0.1667, 0.6667, 0.1701], ["Ga", 0.3333, 1.0, 0.1701], ["Ga", 0.1667, 0.1667, 0.1701], ["Ga", 0.3333, 0.5, 0.1701], ["Ga", 0.5, 0.8333, 0.1701], ["Ga", 0.5, 0.3333, 0.1701], ["Ga", 0.6667, 0.6667, 0.1701], ["Ga", 0.8333, 1.0, 0.1701], ["Ga", 0.6667, 0.1667, 0.1701], ["Ga", 0.8333, 0.5, 0.1701], ["Ga", 0.0, 0.8333, 0.1701], ["Ga", 1.0, 0.3333, 0.1701], ["N", 0.0, 0.5, 0.184], ["N", 0.1667, 0.8333, 0.184], ["N", 0.0, 0.0, 0.184], ["N", 0.1667, 0.3333, 0.184], ["N", 0.3333, 0.6667, 0.184], ["N", 0.3333, 0.1667, 0.184], ["N", 0.5, 0.5, 0.184], ["N", 0.6667, 0.8333, 0.184], ["N", 0.5, 0.0, 0.184], ["N", 0.6667, 0.3333, 0.184], ["N", 0.8333, 0.6667, 0.184], ["N", 0.8333, 0.1667, 0.184], ["Ga", 0.0, 0.5, 0.2268], ["Ga", 0.1667, 0.8333, 0.2268], ["Ga", 0.0, 0.0, 0.2268], ["Ga", 0.1667, 0.3333, 0.2268], ["Ga", 0.3333, 0.6667, 0.2268], ["Ga", 0.3333, 0.1667, 0.2268], ["Ga", 0.5, 0.5, 0.2268], ["Ga", 0.6667, 0.8333, 0.2268], ["Ga", 0.5, 0.0, 0.2268], ["Ga", 0.6667, 0.3333, 0.2268], ["Ga", 0.8333, 0.6667, 0.2268], ["Ga", 0.8333, 0.1667, 0.2268], ["N", 0.1667, 0.6667, 0.2407], ["N", 0.3333, 1.0, 0.2407], ["N", 0.1667, 0.1667, 0.2407], ["N", 0.3333, 0.5, 0.2407], ["N", 0.5, 0.8333, 0.2407], ["N", 0.5, 0.3333, 0.2407], ["N", 0.6667, 0.6667, 0.2407], ["N", 0.8333, 1.0, 0.2407], ["N", 0.6667, 0.1667, 0.2407], ["N", 0.8333, 0.5, 0.2407], ["N", 0.0, 0.8333, 0.2407], ["N", 1.0, 0.3333, 0.2407], ["H", 0.3333, 1.0, 0.263], ["H", 0.1667, 0.1667, 0.263], ["H", 0.3333, 0.5, 0.263], ["H", 0.5, 0.8333, 0.263], ["H", 0.6667, 0.6667, 0.263], ["H", 0.6667, 0.1667, 0.263], ["H", 0.8333, 0.5, 0.263], ["H", 0.0, 0.8333, 0.263], ["H", 1.0, 0.3333, 0.263], ["Zr", 0.8186, 0.0053, 0.9387], ["Zr", 0.6371, 0.0429, 0.8727], ["O", 0.3177, 0.1556, 0.6513], ["O", 0.0348, 0.0397, 0.8146], ["Y", 0.4701, 0.4099, 0.8752], ["O", 0.6402, 0.3132, 0.653], ["O", 0.0111, 0.0814, 0.7428], ["O", 0.0296, 0.3708, 0.7094], ["Y", 0.9666, 0.3675, 0.9272], ["Y", 0.4215, 0.3371, 0.6781], ["Y", 0.3045, 0.6205, 0.8786], ["O", 0.6104, 0.3674, 0.9016], ["Zr", 0.9105, 0.4231, 0.741], ["Y", 0.4217, 0.7858, 0.8141], ["Y", 0.7762, 0.9127, 0.7388], ["O", 0.4657, 0.907, 0.775], ["O", 0.5122, 0.5276, 0.6523], ["O", 0.8082, 0.0423, 0.7832], ["Zr", 0.6615, 0.6785, 0.6815], ["O", 0.4566, 0.8667, 0.8591], ["O", 0.5847, 0.7363, 0.7141], ["O", 0.9847, 0.1003, 0.9078], ["O", 0.0113, 0.2839, 0.8216], ["O", 0.303, 0.5969, 0.7767], ["Y", 0.9635, 0.7488, 0.7414], ["O", 0.2851, 0.0337, 0.8357], ["O", 0.78, 0.0266, 0.8459], ["O", 0.165, 0.438, 0.9048], ["O", 0.9587, 0.4878, 0.6493], ["O", 0.8842, 0.6957, 0.9594], ["O", 0.0239, 0.5226, 0.9598], ["O", 0.2786, 0.5613, 0.8344], ["Y", 0.5535, 0.0756, 0.7448], ["O", 0.8047, 0.5315, 0.755], ["O", 0.8404, 0.2435, 0.8838], ["O", 0.1929, 0.755, 0.8202], ["O", 0.5046, 0.9963, 0.6551], ["O", 0.1692, 0.3114, 0.9585], ["O", 0.3533, 0.6347, 0.9585], ["Y", 0.2167, 0.4323, 0.7382], ["O", 0.8777, 0.4465, 0.8219], ["Zr", 0.0339, 0.1716, 0.7835], ["Y", 0.0758, 0.7231, 0.9341], ["Y", 0.2963, 0.9345, 0.8766], ["O", 0.6239, 0.1787, 0.8403], ["O", 0.4863, 0.0601, 0.8996], ["O", 0.9868, 0.6034, 0.707], ["Y", 0.5929, 0.3728, 0.7435], ["O", 0.6863, 0.029, 0.7138], ["O", 0.3048, 0.1372, 0.9617], ["Zr", 0.1542, 0.1076, 0.9312], ["Y", 0.2757, 0.7572, 0.7496], ["O", 0.8473, 0.798, 0.7064], ["O", 0.818, 0.784, 0.7711], ["Y", 0.477, 0.8114, 0.6865], ["O", 0.2505, 0.2908, 0.7092], ["O", 0.4305, 0.1655, 0.7689], ["O", 0.259, 0.7562, 0.9049], ["Y", 0.4946, 0.1922, 0.936], ["Zr", 0.1189, 0.8906, 0.8119], ["Y", 0.9869, 0.1781, 0.8626], ["Y", 0.4644, 0.2306, 0.8152], ["O", 0.6409, 0.4522, 0.8431], ["O", 0.2883, 0.6301, 0.7139], ["O", 0.7232, 0.2697, 0.7678], ["O", 0.2427, 0.2969, 0.7729], ["O", 0.1687, 0.8256, 0.6527], ["O", 0.0085, 0.0278, 0.6526], ["Y", 0.7715, 0.5614, 0.8029], ["O", 0.6587, 0.8494, 0.9604], ["O", 0.1484, 0.9038, 0.7689], ["O", 0.454, 0.5748, 0.8991], ["O", 0.8169, 0.6703, 0.6524], ["O", 0.1551, 0.9492, 0.91], ["O", 0.6517, 0.8236, 0.6549], ["Y", 0.3294, 0.0021, 0.6796], ["O", 0.5713, 0.7091, 0.8154], ["O", 0.2454, 0.8277, 0.9636], ["O", 0.7443, 0.324, 0.7116], ["O", 0.9043, 0.5297, 0.907], ["Y", 0.6945, 0.1624, 0.6769], ["O", 0.6806, 0.3463, 0.9605], ["Y", 0.7792, 0.4032, 0.868], ["O", 0.3938, 0.9131, 0.7153], ["Y", 0.7887, 0.2136, 0.8075], ["O", 0.5247, 0.0396, 0.9615], ["O", 0.9198, 0.76, 0.8257], ["O", 0.9859, 0.0, 0.9603], ["Y", 0.72, 0.5243, 0.9362], ["O", 0.6182, 0.4928, 0.7021], ["Y", 0.804, 0.4904, 0.6777], ["Y", 0.0409, 0.2027, 0.6815], ["O", 0.8618, 0.1779, 0.6531], ["O", 0.4411, 0.1881, 0.7108], ["Y", 0.7948, 0.8696, 0.8133], ["O", 0.3527, 0.3267, 0.8363], ["O", 0.3314, 0.6822, 0.6526], ["O", 0.3196, 0.2781, 0.9114], ["O", 0.1434, 0.9388, 0.7089], ["Y", 0.4506, 0.8498, 0.9385], ["Y", 0.2411, 0.1147, 0.7407], ["Y", 0.139, 0.5538, 0.6765], ["O", 0.5544, 0.4382, 0.7862], ["Y", 0.3996, 0.489, 0.8037], ["O", 0.5107, 0.4844, 0.9576], ["Y", 0.0962, 0.5209, 0.8057], ["Y", 0.004, 0.853, 0.6716], ["O", 0.012, 0.347, 0.768], ["Zr", 0.3343, 0.4638, 0.9361], ["O", 0.6622, 0.9525, 0.9088], ["O", 0.1713, 0.369, 0.6535], ["O", 0.0594, 0.6091, 0.7635], ["O", 0.8483, 0.1772, 0.9583]]}, "structure_after_r2scan": {"lattice_angstrom": [[9.567, 5.524, 0.0], [-9.567, 5.524, 0.0], [0.0, 0.0, 45.813]], "sites_fractional": [["Ga", 0.9905, 0.4976, 0.6102], ["Ga", 0.1672, 0.8308, 0.6122], ["Ga", 0.9991, 0.0062, 0.6124], ["Ga", 0.1672, 0.3396, 0.6136], ["Ga", 0.3311, 0.6675, 0.613], ["Ga", 0.3284, 0.166, 0.6112], ["Ga", 0.4988, 0.5053, 0.6118], ["Ga", 0.6627, 0.8341, 0.6142], ["Ga", 0.4983, 0.9983, 0.6135], ["Ga", 0.6584, 0.3285, 0.6124], ["Ga", 0.8265, 0.6654, 0.6108], ["Ga", 0.8378, 0.169, 0.6127], ["N", 0.1625, 0.6641, 0.598], ["N", 0.3334, 1.0, 0.5986], ["N", 0.1641, 0.1712, 0.5983], ["N", 0.3321, 0.5027, 0.5983], ["N", 0.4979, 0.8339, 0.5989], ["N", 0.4957, 0.3349, 0.5984], ["N", 0.6644, 0.6709, 0.5979], ["N", 0.8297, 0.9987, 0.5989], ["N", 0.6663, 0.1647, 0.5993], ["N", 0.8232, 0.4979, 0.5975], ["N", 0.9986, 0.8349, 0.5997], ["N", 0.9999, 0.3348, 0.598], ["Ga", 0.1667, 0.6664, 0.5557], ["Ga", 0.334, 1.0, 0.5559], ["Ga", 0.1663, 0.1679, 0.5559], ["Ga", 0.3328, 0.5002, 0.556], ["Ga", 0.5, 0.8334, 0.5563], ["Ga", 0.4998, 0.334, 0.5559], ["Ga", 0.6661, 0.6677, 0.5556], ["Ga", 0.8323, 0.9994, 0.5562], ["Ga", 0.6668, 0.1661, 0.5563], ["Ga", 0.8316, 0.4995, 0.5553], ["Ga", 0.0002, 0.8339, 0.5562], ["Ga", 0.0004, 0.3332, 0.5557], ["N", 0.0, 0.5, 0.5418], ["N", 0.1667, 0.8333, 0.5418], ["N", 0.0, 0.0, 0.5418], ["N", 0.1667, 0.3333, 0.5418], ["N", 0.3333, 0.6667, 0.5418], ["N", 0.3333, 0.1667, 0.5418], ["N", 0.5, 0.5, 0.5418], ["N", 0.6667, 0.8333, 0.5418], ["N", 0.5, 0.0, 0.5418], ["N", 0.6667, 0.3333, 0.5418], ["N", 0.8333, 0.6667, 0.5418], ["N", 0.8333, 0.1667, 0.5418], ["Ga", 0.0, 0.5, 0.4991], ["Ga", 0.1667, 0.8333, 0.4991], ["Ga", 0.0, 0.0, 0.4991], ["Ga", 0.1667, 0.3333, 0.4991], ["Ga", 0.3333, 0.6667, 0.4991], ["Ga", 0.3333, 0.1667, 0.4991], ["Ga", 0.5, 0.5, 0.4991], ["Ga", 0.6667, 0.8333, 0.4991], ["Ga", 0.5, 0.0, 0.4991], ["Ga", 0.6667, 0.3333, 0.4991], ["Ga", 0.8333, 0.6667, 0.4991], ["Ga", 0.8333, 0.1667, 0.4991], ["N", 0.1667, 0.6667, 0.4851], ["N", 0.3333, 1.0, 0.4851], ["N", 0.1667, 0.1667, 0.4851], ["N", 0.3333, 0.5, 0.4851], ["N", 0.5, 0.8333, 0.4851], ["N", 0.5, 0.3333, 0.4851], ["N", 0.6667, 0.6667, 0.4851], ["N", 0.8333, 1.0, 0.4851], ["N", 0.6667, 0.1667, 0.4851], ["N", 0.8333, 0.5, 0.4851], ["N", 0.0, 0.8333, 0.4851], ["N", 1.0, 0.3333, 0.4851], ["Ga", 0.1667, 0.6667, 0.4424], ["Ga", 0.3333, 1.0, 0.4424], ["Ga", 0.1667, 0.1667, 0.4424], ["Ga", 0.3333, 0.5, 0.4424], ["Ga", 0.5, 0.8333, 0.4424], ["Ga", 0.5, 0.3333, 0.4424], ["Ga", 0.6667, 0.6667, 0.4424], ["Ga", 0.8333, 1.0, 0.4424], ["Ga", 0.6667, 0.1667, 0.4424], ["Ga", 0.8333, 0.5, 0.4424], ["Ga", 0.0, 0.8333, 0.4424], ["Ga", 1.0, 0.3333, 0.4424], ["N", 0.0, 0.5, 0.4284], ["N", 0.1667, 0.8333, 0.4284], ["N", 0.0, 0.0, 0.4284], ["N", 0.1667, 0.3333, 0.4284], ["N", 0.3333, 0.6667, 0.4284], ["N", 0.3333, 0.1667, 0.4284], ["N", 0.5, 0.5, 0.4284], ["N", 0.6667, 0.8333, 0.4284], ["N", 0.5, 0.0, 0.4284], ["N", 0.6667, 0.3333, 0.4284], ["N", 0.8333, 0.6667, 0.4284], ["N", 0.8333, 0.1667, 0.4284], ["Ga", 0.0, 0.5, 0.3857], ["Ga", 0.1667, 0.8333, 0.3857], ["Ga", 0.0, 0.0, 0.3857], ["Ga", 0.1667, 0.3333, 0.3857], ["Ga", 0.3333, 0.6667, 0.3857], ["Ga", 0.3333, 0.1667, 0.3857], ["Ga", 0.5, 0.5, 0.3857], ["Ga", 0.6667, 0.8333, 0.3857], ["Ga", 0.5, 0.0, 0.3857], ["Ga", 0.6667, 0.3333, 0.3857], ["Ga", 0.8333, 0.6667, 0.3857], ["Ga", 0.8333, 0.1667, 0.3857], ["N", 0.1667, 0.6667, 0.3717], ["N", 0.3333, 1.0, 0.3717], ["N", 0.1667, 0.1667, 0.3717], ["N", 0.3333, 0.5, 0.3717], ["N", 0.5, 0.8333, 0.3717], ["N", 0.5, 0.3333, 0.3717], ["N", 0.6667, 0.6667, 0.3717], ["N", 0.8333, 1.0, 0.3717], ["N", 0.6667, 0.1667, 0.3717], ["N", 0.8333, 0.5, 0.3717], ["N", 0.0, 0.8333, 0.3717], ["N", 1.0, 0.3333, 0.3717], ["H", 0.3333, 1.0, 0.3494], ["H", 0.1667, 0.1667, 0.3494], ["H", 0.3333, 0.5, 0.3494], ["H", 0.5, 0.8333, 0.3494], ["H", 0.6667, 0.6667, 0.3494], ["H", 0.6667, 0.1667, 0.3494], ["H", 0.8333, 0.5, 0.3494], ["H", 0.0, 0.8333, 0.3494], ["H", 1.0, 0.3333, 0.3494], ["Ga", 0.0045, 0.5021, 0.9993], ["Ga", 0.1826, 0.8342, 0.0004], ["Ga", 0.9995, 0.9965, 0.0008], ["Ga", 0.1651, 0.3266, 0.9995], ["Ga", 0.3314, 0.6586, 0.999], ["Ga", 0.329, 0.1609, 0.0016], ["Ga", 0.5032, 0.4958, 0.9989], ["Ga", 0.6639, 0.8301, 0.0005], ["Ga", 0.5041, 0.0058, 0.001], ["Ga", 0.6715, 0.3342, 0.0006], ["Ga", 0.8454, 0.6723, 0.9992], ["Ga", 0.8355, 0.168, 1.0], ["N", 0.1704, 0.6622, 0.0149], ["N", 0.3389, 0.0023, 0.0158], ["N", 0.1639, 0.1631, 0.0148], ["N", 0.3352, 0.4939, 0.0132], ["N", 0.4966, 0.831, 0.0132], ["N", 0.5005, 0.3296, 0.0137], ["N", 0.6712, 0.6652, 0.0126], ["N", 0.8325, 0.9987, 0.0139], ["N", 0.6729, 0.1696, 0.0146], ["N", 0.8375, 0.5022, 0.0138], ["N", 0.011, 0.8357, 0.0136], ["N", 0.0023, 0.3331, 0.0133], ["Ga", 0.1672, 0.6658, 0.0568], ["Ga", 0.3338, 0.0001, 0.0574], ["Ga", 0.1662, 0.1665, 0.057], ["Ga", 0.3335, 0.4993, 0.0561], ["Ga", 0.4987, 0.8327, 0.0562], ["Ga", 0.5001, 0.333, 0.0564], ["Ga", 0.6674, 0.6661, 0.056], ["Ga", 0.8332, 0.0002, 0.0566], ["Ga", 0.6676, 0.1672, 0.0569], ["Ga", 0.8343, 0.5006, 0.0563], ["Ga", 0.0018, 0.8336, 0.0564], ["Ga", 0.0005, 0.3337, 0.0562], ["N", 0.0, 0.5, 0.0707], ["N", 0.1667, 0.8333, 0.0707], ["N", 0.0, 0.0, 0.0707], ["N", 0.1667, 0.3333, 0.0707], ["N", 0.3333, 0.6667, 0.0707], ["N", 0.3333, 0.1667, 0.0707], ["N", 0.5, 0.5, 0.0707], ["N", 0.6667, 0.8333, 0.0707], ["N", 0.5, 0.0, 0.0707], ["N", 0.6667, 0.3333, 0.0707], ["N", 0.8333, 0.6667, 0.0707], ["N", 0.8333, 0.1667, 0.0707], ["Ga", 0.0, 0.5, 0.1134], ["Ga", 0.1667, 0.8333, 0.1134], ["Ga", 0.0, 0.0, 0.1134], ["Ga", 0.1667, 0.3333, 0.1134], ["Ga", 0.3333, 0.6667, 0.1134], ["Ga", 0.3333, 0.1667, 0.1134], ["Ga", 0.5, 0.5, 0.1134], ["Ga", 0.6667, 0.8333, 0.1134], ["Ga", 0.5, 0.0, 0.1134], ["Ga", 0.6667, 0.3333, 0.1134], ["Ga", 0.8333, 0.6667, 0.1134], ["Ga", 0.8333, 0.1667, 0.1134], ["N", 0.1667, 0.6667, 0.1274], ["N", 0.3333, 1.0, 0.1274], ["N", 0.1667, 0.1667, 0.1274], ["N", 0.3333, 0.5, 0.1274], ["N", 0.5, 0.8333, 0.1274], ["N", 0.5, 0.3333, 0.1274], ["N", 0.6667, 0.6667, 0.1274], ["N", 0.8333, 1.0, 0.1274], ["N", 0.6667, 0.1667, 0.1274], ["N", 0.8333, 0.5, 0.1274], ["N", 0.0, 0.8333, 0.1274], ["N", 1.0, 0.3333, 0.1274], ["Ga", 0.1667, 0.6667, 0.1701], ["Ga", 0.3333, 1.0, 0.1701], ["Ga", 0.1667, 0.1667, 0.1701], ["Ga", 0.3333, 0.5, 0.1701], ["Ga", 0.5, 0.8333, 0.1701], ["Ga", 0.5, 0.3333, 0.1701], ["Ga", 0.6667, 0.6667, 0.1701], ["Ga", 0.8333, 1.0, 0.1701], ["Ga", 0.6667, 0.1667, 0.1701], ["Ga", 0.8333, 0.5, 0.1701], ["Ga", 0.0, 0.8333, 0.1701], ["Ga", 1.0, 0.3333, 0.1701], ["N", 0.0, 0.5, 0.184], ["N", 0.1667, 0.8333, 0.184], ["N", 0.0, 0.0, 0.184], ["N", 0.1667, 0.3333, 0.184], ["N", 0.3333, 0.6667, 0.184], ["N", 0.3333, 0.1667, 0.184], ["N", 0.5, 0.5, 0.184], ["N", 0.6667, 0.8333, 0.184], ["N", 0.5, 0.0, 0.184], ["N", 0.6667, 0.3333, 0.184], ["N", 0.8333, 0.6667, 0.184], ["N", 0.8333, 0.1667, 0.184], ["Ga", 0.0, 0.5, 0.2268], ["Ga", 0.1667, 0.8333, 0.2268], ["Ga", 0.0, 0.0, 0.2268], ["Ga", 0.1667, 0.3333, 0.2268], ["Ga", 0.3333, 0.6667, 0.2268], ["Ga", 0.3333, 0.1667, 0.2268], ["Ga", 0.5, 0.5, 0.2268], ["Ga", 0.6667, 0.8333, 0.2268], ["Ga", 0.5, 0.0, 0.2268], ["Ga", 0.6667, 0.3333, 0.2268], ["Ga", 0.8333, 0.6667, 0.2268], ["Ga", 0.8333, 0.1667, 0.2268], ["N", 0.1667, 0.6667, 0.2407], ["N", 0.3333, 1.0, 0.2407], ["N", 0.1667, 0.1667, 0.2407], ["N", 0.3333, 0.5, 0.2407], ["N", 0.5, 0.8333, 0.2407], ["N", 0.5, 0.3333, 0.2407], ["N", 0.6667, 0.6667, 0.2407], ["N", 0.8333, 1.0, 0.2407], ["N", 0.6667, 0.1667, 0.2407], ["N", 0.8333, 0.5, 0.2407], ["N", 0.0, 0.8333, 0.2407], ["N", 1.0, 0.3333, 0.2407], ["H", 0.3333, 1.0, 0.263], ["H", 0.1667, 0.1667, 0.263], ["H", 0.3333, 0.5, 0.263], ["H", 0.5, 0.8333, 0.263], ["H", 0.6667, 0.6667, 0.263], ["H", 0.6667, 0.1667, 0.263], ["H", 0.8333, 0.5, 0.263], ["H", 0.0, 0.8333, 0.263], ["H", 1.0, 0.3333, 0.263], ["Zr", 0.8117, 0.0004, 0.9384], ["Zr", 0.629, 0.0367, 0.873], ["O", 0.3185, 0.1603, 0.6511], ["O", 0.0214, 0.0348, 0.8163], ["Y", 0.459, 0.4014, 0.8752], ["O", 0.6409, 0.306, 0.6524], ["O", 0.9996, 0.0708, 0.7438], ["O", 0.0178, 0.3615, 0.7094], ["Y", 0.959, 0.3603, 0.9267], ["Y", 0.4065, 0.3384, 0.6786], ["Y", 0.3002, 0.6162, 0.8786], ["O", 0.6016, 0.3607, 0.9013], ["Zr", 0.8979, 0.4158, 0.7414], ["Y", 0.4103, 0.7764, 0.8139], ["Y", 0.7647, 0.9048, 0.739], ["O", 0.4557, 0.899, 0.7749], ["O", 0.5086, 0.5249, 0.6519], ["O", 0.7956, 0.0339, 0.7834], ["Zr", 0.6567, 0.6761, 0.6809], ["O", 0.4487, 0.8601, 0.8589], ["O", 0.5767, 0.7311, 0.7136], ["O", 0.9783, 0.0958, 0.9077], ["O", 0.9991, 0.2776, 0.8221], ["O", 0.2906, 0.5908, 0.7772], ["Y", 0.9525, 0.7419, 0.7417], ["O", 0.2745, 0.0259, 0.8356], ["O", 0.7678, 0.0159, 0.8459], ["O", 0.161, 0.4368, 0.9054], ["O", 0.9557, 0.4882, 0.6493], ["O", 0.8779, 0.687, 0.959], ["O", 0.0191, 0.5159, 0.9595], ["O", 0.2681, 0.5534, 0.8346], ["Y", 0.5447, 0.069, 0.7449], ["O", 0.7937, 0.525, 0.7553], ["O", 0.8304, 0.2343, 0.8834], ["O", 0.179, 0.7463, 0.8216], ["O", 0.4997, 0.9927, 0.6551], ["O", 0.1639, 0.307, 0.9587], ["O", 0.3494, 0.6322, 0.9585], ["Y", 0.2016, 0.425, 0.7391], ["O", 0.8651, 0.4393, 0.8216], ["Zr", 0.0209, 0.163, 0.7839], ["Y", 0.0687, 0.7144, 0.9336], ["Y", 0.2883, 0.9266, 0.8761], ["O", 0.6132, 0.171, 0.8404], ["O", 0.4775, 0.0529, 0.8996], ["O", 0.9765, 0.598, 0.707], ["Y", 0.5821, 0.3671, 0.743], ["O", 0.6773, 0.0222, 0.7139], ["O", 0.2972, 0.1309, 0.9619], ["Zr", 0.1473, 0.1017, 0.9312], ["Y", 0.2661, 0.752, 0.7493], ["O", 0.8405, 0.7947, 0.7065], ["O", 0.8057, 0.7755, 0.7713], ["Y", 0.4678, 0.8062, 0.6863], ["O", 0.2384, 0.2849, 0.7106], ["O", 0.4194, 0.156, 0.7688], ["O", 0.2531, 0.7504, 0.9049], ["Y", 0.486, 0.1872, 0.9357], ["Zr", 0.1059, 0.8819, 0.8127], ["Y", 0.9771, 0.1629, 0.8614], ["Y", 0.4533, 0.2214, 0.815], ["O", 0.6282, 0.4429, 0.8431], ["O", 0.279, 0.6231, 0.7144], ["O", 0.7125, 0.2636, 0.7679], ["O", 0.2289, 0.2892, 0.7737], ["O", 0.1696, 0.8293, 0.6525], ["O", 0.0043, 0.0194, 0.6529], ["Y", 0.7569, 0.5537, 0.8031], ["O", 0.6555, 0.8452, 0.9606], ["O", 0.1359, 0.8953, 0.7698], ["O", 0.4482, 0.5687, 0.8992], ["O", 0.8114, 0.6653, 0.6522], ["O", 0.1491, 0.944, 0.9099], ["O", 0.6459, 0.8215, 0.6548], ["Y", 0.3269, 0.0057, 0.6794], ["O", 0.5586, 0.6987, 0.8151], ["O", 0.2381, 0.8232, 0.9631], ["O", 0.7332, 0.3168, 0.7117], ["O", 0.8953, 0.5215, 0.9069], ["Y", 0.6912, 0.1563, 0.6769], ["O", 0.6726, 0.3419, 0.9602], ["Y", 0.769, 0.3954, 0.8678], ["O", 0.3854, 0.9096, 0.7152], ["Y", 0.778, 0.2074, 0.8076], ["O", 0.5188, 0.0357, 0.9614], ["O", 0.9056, 0.7525, 0.8259], ["O", 0.9794, 0.995, 0.9602], ["Y", 0.7113, 0.5191, 0.9356], ["O", 0.6097, 0.4888, 0.7017], ["Y", 0.7945, 0.483, 0.6776], ["Y", 0.0336, 0.1933, 0.6818], ["O", 0.8593, 0.174, 0.653], ["O", 0.4309, 0.1885, 0.7109], ["Y", 0.7815, 0.861, 0.8135], ["O", 0.3408, 0.3165, 0.8365], ["O", 0.322, 0.6723, 0.6528], ["O", 0.3129, 0.2729, 0.9118], ["O", 0.1388, 0.9368, 0.7089], ["Y", 0.4431, 0.8464, 0.9383], ["Y", 0.2308, 0.1086, 0.7412], ["Y", 0.1307, 0.5437, 0.6771], ["O", 0.5404, 0.4286, 0.7861], ["Y", 0.3858, 0.4785, 0.8039], ["O", 0.5037, 0.4785, 0.9577], ["Y", 0.0845, 0.5145, 0.8063], ["Y", 0.9996, 0.8442, 0.6721], ["O", 0.9982, 0.3379, 0.7684], ["Zr", 0.3275, 0.4598, 0.9362], ["O", 0.6537, 0.9445, 0.9089], ["O", 0.1723, 0.3584, 0.6542], ["O", 0.0502, 0.6015, 0.7634], ["O", 0.8431, 0.1725, 0.9582]]}, "definitions": "The barrier for holes is the channel's valence edge less the insulator's, and that for electrons is the insulator's conduction edge less the channel's. By our own rule, the glass's valence edge passes over one filled level for every 20 anions, which in oxides usually puts it 0.2 to 0.7 eV under the highest, and with nitrogen can put it further. Its conduction edge passes over up to as many empty levels that are spread over fewer than ten atoms.", "run_times": ["r²SCAN and HSE06 on the channel's crystal (4 atoms): 11 s on 16 vCPUs (Intel Xeon).", "melt, quench and vibrations of the glass with PET-MAD, 6 runs (104 atoms): 812 to 2,100 s each on 4 vCPUs (AMD EPYC, Intel Xeon).", "r²SCAN relaxation of the glass in the DFT code, 6 runs (104 atoms): 89 to 534 s each on 16 vCPUs (AMD EPYC).", "levels of the glass in the DFT code, once with HSE06 and twice with dielectric-dependent PBE0, 6 runs (104 atoms): 220 to 393 s each on 16 vCPUs (AMD EPYC).", "melt and quench of the insulator on the channel with PET-MAD, 10 runs (281 atoms): 945 to 1,858 s each on 16 vCPUs (AMD EPYC, Intel Xeon).", "r²SCAN relaxation of the stack in the DFT code, 10 runs (371 atoms): 319 to 731 s each on 16 vCPUs (AMD EPYC, Intel Xeon)."]}